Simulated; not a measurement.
{"formula": "NaCeTi2O6", "space_group": "R32", "property": "relaxed structure and formation energy", "method": {"name": "r²SCAN+U (U = 1 eV on Ce and 1.4 eV on Ti)", "program": "dft", "known_error": "On oxides and halides of Ce and uranium in our tests, it missed measured formation enthalpies by 0.04 eV per atom on average."}, "notes": ["A learned potential took the relaxation's first steps, and DFT finished it. No distortion of lower symmetry was looked for, except any that an order of spins or orbitals brings, so the crystal may be unstable against one.", "The hull is built from a list of measured and predicted phases of these elements, in the same method. Most of those were relaxed by a learned potential and then loosely by DFT, which in a few left the potential's cell as it was.", "The energies of the metals with a U, and of O₂, F₂ and Cl₂, each have a shift that is fitted to measured formation enthalpies.", "A label such as O1 counts that element's sites, in the structure's order.", "The formation energy is relative to bcc Na, Ce's fitted energy, Ti's fitted energy and O₂'s fitted energy.", "The electrons with a U may settle in several states, and this is the lowest that a search found in this cell. The moment on Ce is the spin alone, without the orbital moment, which opposes the spin and is usually larger.", "In our tests on UO₂, CeO₂ and CeF₃, the gap in r²SCAN+U was about 1 to 3 eV too narrow (against the measured gaps in Chen and Kaltsoyannis, J. Phys. Chem. C 126, 11426, 2022; Lukens et al., Chemical Science, 2023; and Itoh et al., Journal of Luminescence, 2009).", "r²SCAN+U can choose the wrong magnetic order, or give one to a crystal that really has none."], "caution": "Some of these results are doubtful; see the notes after them.", "values": {"formation_energy_eV_per_atom": -3.315, "energy_above_hull_meV_per_atom": 0, "band_gap_eV": 0.76, "gap_is_direct": true, "least_direct_gap_eV": 0.76, "density_g_per_cm3": 5.16, "volume_Å3_per_atom": 11.42, "magnetic_order": "ferromagnetic", "kind_of_order_is_decided_in_this_method": false, "net_moment_μB_per_formula_unit": 1.0, "dimensions_of_bonding": 3, "is_polar": false, "nearest_neighbours_Å": {"Ti–O": 1.95, "Ce–O": 2.38, "Na–O": 2.4}, "neighbours": {"Na": "9 O (3 at 2.40 and 6 at 2.74 Å) [3 more O at 3.05 Å]", "Ce": "9 O (3 at 2.38 and 6 at 2.74 Å) [3 more O at 3.07 Å]", "Ti": "6 O (3 at 1.95 and 3 at 1.96 Å) [TiO₆ octahedron]", "O1": "2 Ti at 1.95 Å (161° apart), 1 Na at 2.40 Å and 2 Ce at 2.74 Å", "O2": "2 Ti at 1.96 Å (160° apart), 1 Ce at 2.38 Å and 2 Na at 2.74 Å"}, "shortest_distances_of_other_pairs_Å": {"Ce–Ti": 3.31, "Na–Ti": 3.33, "Ti–Ti": 3.84, "Na–Ce": 3.85}, "lowest_mixture_of_other_formulas": [{"formula": "Ce2Ti2O7", "space_group": "Cmc2_1", "share_of_atoms": 0.55, "formation_energy_eV_per_atom": -3.634, "structure_is_by_analogy": true}, {"formula": "Na4Ti5O12", "space_group": "P-3", "share_of_atoms": 0.315, "formation_energy_eV_per_atom": -2.972, "structure_is_from": "the Materials Project"}, {"formula": "Na8Ti5O14", "space_group": "P-1", "share_of_atoms": 0.135, "formation_energy_eV_per_atom": -2.753, "structure_is_from": "the Materials Project"}], "energy_above_that_mixture_meV_per_atom": -8}, "structure": {"cell": {"a": 5.456, "c": 13.289}, "sites": [["Na", "3a", 0, 0, 0], ["Ce", "3b", 0, 0, 0.5], ["Ti", "6c", 0, 0, 0.2509], ["O", "9d", 0.4403, 0, 0], ["O", "9e", 0.5635, 0, 0.5]], "relaxed_in": "r²SCAN+U (U = 1 eV on Ce and 1.4 eV on Ti)", "before_relaxation": {"source": "a calculated one from the Alexandria database", "space_group": "R32", "cell": {"a": 5.485, "c": 13.371}, "sites": [["Na", "3a", 0, 0, 0], ["Ce", "3b", 0, 0, 0.5], ["Ti", "6c", 0, 0, 0.2517], ["O", "9d", 0.4362, 0, 0], ["O", "9e", 0.575, 0, 0.5]]}}, "notes_on_the_results": {"notes": ["Another state ties with parallel spins, which are shown by convention.", "The lowest orders that were compared lie within 1 meV per magnetic atom of each other, so in this method the crystal would order only below about 10 K, if at all, unless other pairs of spins couple more strongly.", "Through its 9 O, Na shares faces with 2 Ti, edges with 6 Ce and 6 Ti, and corners with 6 Na. Through its 9 O, Ce shares faces with 2 Ti, edges with 6 Na and 6 Ti, and corners with 6 Ce. Through its 6 O, Ti shares faces with 1 Na and 1 Ce, edges with 3 Na and 3 Ce, and corners with 6 Ti (Ti–O–Ti 160 to 161°).", "Another structure of this formula, one built by analogy with a form of NaYTi₂O₆, in space group Pmn2_1, lies 4 meV per atom below the crystal, which counts as a tie, and has nearly the same volume.", "The magnetic order is undecided, since the lowest states are too close to rank with confidence.", "The gap depends on the order: in r²SCAN+U and on the same k-points, another state, with opposed spins and no net moment, has a gap that is 0.07 eV wider.", "Occupations of the f and d shells' natural orbitals, out of 1 for each spin, with U = 1 eV on Ce and 1.4 eV on Ti: Ce, majority 0.95, 0.03, 0.02 × 3, 0.01 × 2 and minority 0.03, 0.02 × 2, 0.01 × 4; Ti, 0.29 × 2, 0.18, 0.17 × 2 in both spins.", "The band gap is direct, at Γ. Both edges of the gap belong to the majority spin."]}, "run_times": {"relaxation_and_ground_state": ["The learned potential PET-MAD, first guess at the structure, which DFT may not use (10 atoms): 14 s on 4 vCPUs (AMD EPYC).", "r²SCAN+U single point, 10 runs: from 11 s (10 atoms, 50 k-points, spin-polarised, light settings) to 78 s (10 atoms, 400 k-points, spin-polarised) on 4 vCPUs (Intel Xeon), summing to 5.7 min.", "r²SCAN+U single point, 3 runs (20 atoms, spin-polarised): from 52 s to 78 s (both of those: 108 k-points, light settings) on 16 vCPUs (Intel Xeon), summing to 3.3 min.", "r²SCAN+U search for the lowest filling of the orbitals, 2 runs (10 atoms, 3×3×3 k-mesh, spin-polarised, light settings): 8 to 14 s each on 4 vCPUs (Intel Xeon).", "r²SCAN+U relaxation (10 atoms, 196 k-points, spin-polarised, 6 steps): 97 s on 16 vCPUs (Intel Xeon).", "r²SCAN+U single point with band energies (10 atoms, 400 k-points, bands at 111 k-points, spin-polarised): 27 s on 16 vCPUs (Intel Xeon).", "r²SCAN+U single point with band energies (10 atoms, 400 k-points, bands at 3 k-points, spin-polarised): 67 s on 4 vCPUs (Intel Xeon).", "Together these used 1.9 vCPU-hours."]}}